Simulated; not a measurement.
{"formula": "Pb3(B3O7)(NO3)", "space_group": "Pnma", "property": "Bader charges", "method": {"name": "r²SCAN, with Bader's analysis of the density", "program": "our DFT code", "known_error": "In our tests on over 100 crystals, our DFT code's and VASP's mean charges of an element differed by 0.01 e in the median, and by about 0.3 e at most, in perchlorates, where our DFT code's match a calculation with all the electrons."}, "notes": ["Sites are numbered by element in the order of the structure's list, and are given only where an element's atoms differ by 0.05 e or more.", "A Bader charge is not an oxidation state: in a salt it's usually smaller, and in an alloy it also counts how the atoms share the space.", "Our own script averages the atoms' charges, and gives any maximum of the density on a bond between two like atoms of a non-metal or metalloid to those atoms.", "The values leave out spin–orbit coupling.", "The remaining notes are on the crystal's structure and ground state.", "The gap in r²SCAN is typically 20 to 30% too narrow, by our tests.", "With spin–orbit coupling a gap in r²SCAN is usually too narrow, so it needn't be nearer the real one than the gap without."], "caution": "The crystal's structure or ground state is in some doubt; see the notes after the results.", "values": {"mean_charges_e": {"Pb": 1.44, "B": 2.43, "N": 0.86, "O": -1.25}, "charges_of_unlike_sites_e": {"O1": -1.41, "O2": -1.65, "O3": -1.4, "O4": -0.57, "O5": -0.6, "O6": -1.48, "O7": -1.63}, "mean_basin_volumes_Å3": {"Pb": 25.1, "B": 1.3, "N": 5.4, "O": 14.6}}, "structure": {"cell": {"a": 10.392, "b": 7.987, "c": 11.162}, "sites": [["Pb", "4c", 0.2248, 0.25, 0.0387], ["Pb", "8d", 0.0802, 0.5206, 0.768], ["B", "4c", 0.1581, 0.25, 0.3046], ["B", "8d", 0.1243, 0.0982, 0.4969], ["N", "4c", 0.3863, 0.25, 0.5866], ["O", "4c", 0.0512, 0.25, 0.218], ["O", "4c", 0.1055, 0.25, 0.5559], ["O", "4c", 0.2801, 0.25, 0.2377], ["O", "4c", 0.3712, 0.25, 0.6977], ["O", "8d", 0.1038, 0.6137, 0.0308], ["O", "8d", 0.1216, 0.5448, 0.5628], ["O", "8d", 0.1519, 0.0958, 0.3772]], "relaxed_in": "r²SCAN", "starting_structure": "a measured one from the Crystallography Open Database"}, "ground_state": {"method": "r²SCAN", "program": "our DFT code", "energy_above_hull_meV_per_atom": 0, "magnetic_order": "none"}, "notes_on_the_results": {"notes": ["The remaining notes are on the crystal's structure and ground state.", "The ground state's band edges weren't searched for again with spin–orbit coupling, so its gap with that may be too wide."]}, "run_times": {"this_property": ["Our DFT code, r²SCAN single point with Bader charges (68 atoms, 54 k-points): 64 s on 16 vCPUs (AMD EPYC)."]}}